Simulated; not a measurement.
{"formula": "NiPd6Cu2", "space_group": "Fmmm", "property": "plasma frequency and Fermi velocity", "method": {"name": "r²SCAN", "program": "The DFT code and BoltzTraP2 26.3.1", "known_error": "In our tests on 28 metals, its plasma frequencies missed the measured ones by 13% in the median and were mostly too high, most of all in the magnets Fe and FeSn, at 1.7 and 2.6 times the measured."}, "notes": ["BoltzTraP2 interpolated the bands from 4140 irreducible k-points. The sums over the Fermi surface are at 300 K, without spin–orbit coupling, averaged over magnetic domains. The plasma frequency is Drude's, unscreened. All electrons are taken to have one mean free path λ, which isn't calculated. Correlations that make electrons heavier are left out.", "These are the figures of the magnetic order that is given, and can change much with that order.", "The remaining notes are on the crystal's structure and ground state.", "r²SCAN can give a metal moments that are too large, or that the real one lacks, and can choose the wrong order."], "caution": "The crystal's structure or ground state is in some doubt; see the notes after the results.", "values": {"plasma_frequency_eV": 5.85, "rms_fermi_velocity_1e5_m_per_s": 5.65, "resistivity_times_mean_free_path_1e-16_ohm_m2": 9.67, "lowest_plasma_frequency_eV": 5.39, "highest_plasma_frequency_eV": 6.15, "resistivity_times_mean_free_path_along_best_axis_1e-16_ohm_m2": 8.73, "resistivity_times_mean_free_path_along_worst_axis_1e-16_ohm_m2": 12.1, "spin_polarisation_of_current_percent": 24}, "structure": {"cell": {"a": 3.898, "b": 10.944, "c": 11.647}, "sites": [["Ni", "4a", 0, 0, 0], ["Pd", "8h", 0, 0.3429, 0], ["Pd", "16m", 0, 0.1583, 0.1658], ["Cu", "8i", 0, 0, 0.3318]], "relaxed_in": "r²SCAN", "starting_structure": "a calculated one from the Alexandria database"}, "ground_state": {"method": "r²SCAN", "program": "dft", "energy_above_hull_meV_per_atom": 2, "magnetic_order": "ferromagnetic", "kind_of_order_is_decided_in_this_method": false}, "notes_on_the_results": {"notes": ["The plasma frequency is 6.15 eV along a, 5.99 along c and 5.39 along b, with a root mean square of 5.85.", "The resistivity times λ is 8.73 × 10⁻¹⁶ Ω m² along a, 8.84 along c and 12.1 along b, with a harmonic mean of 9.67.", "The mean plasma frequency is 4.61 eV for the majority spin and 3.61 eV for the minority spin, which add in squares. In these sums the two spins have 0.20 and 0.36 states per eV and atom, with root-mean-square velocities of 7.43 and 4.35 × 10⁵ m/s. With one relaxation time, the current's spin polarisation is 24%, in favour of the majority spin.", "The remaining notes are on the crystal's structure and ground state.", "A distortion to a lower symmetry shifts atoms by up to 0.01 Å, which is averaged out in the structure that is given."]}, "run_times": {"this_property": ["r²SCAN single point with band energies, 20 runs (9 atoms, 756 k-points, spin-polarised): from 34 s (bands at 414 k-points) to 60 s (bands at 320 k-points) on 16 vCPUs (AMD EPYC), summing to 16 min.", "BoltzTraP2, band interpolation and Boltzmann transport, 3 runs (9 atoms, 18 bands): from 32 s (177 irreducible k-points) to 46 s (1,412 irreducible k-points) on 4 vCPUs (AMD EPYC), summing to 1.9 min.", "BoltzTraP2, band interpolation and Boltzmann transport (9 atoms, 18 bands, 4,140 irreducible k-points): 73 s on 32 vCPUs (Intel Xeon).", "Together these used 5.0 vCPU-hours."]}}